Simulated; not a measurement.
{"formula": "La4Ni2InB6", "space_group": "R-3m", "property": "optical response and colour of a metal", "method": {"name": "r²SCAN", "program": "dft", "known_error": "In our tests on 21 metals, its reflectance near 633 nm missed the measured one by 4 percentage points in the median, but by 19 to 28 in copper, TiN and AuAl₂, and in an earlier test by 38 in VN."}, "notes": ["The spectrum is that of independent particles, without local fields or spin–orbit coupling. The free electrons' damping isn't calculated, but taken as 0.1 eV. The transitions between bands are smeared by 0.1 eV, and their lifetimes, which would smooth peaks and dips, are left out.", "A reflectance is a flat surface's at normal incidence, and the colour is that of its mirror reflection in daylight. They and ε are means over polarisations. The film is free-standing and has that mean ε, and the sunlight is AM1.5G. The sphere is far smaller than the wavelength, and a value for a range is a mean over photon energy. The dip is the lowest clear local minimum from 390 to 750 nm, and its place is only rough.", "r²SCAN misplaces the f levels of La, so the transitions from or to them are unreliable.", "The lowest plasmon is taken as the first energy at which ε₁ rises through zero with an ε₂ under 2, or under 5 if that zero is sharp. The strongest peak of energy loss can lie far higher. Over 8 eV ε₁ often grazes zero, so the plasmon can be many eV wide, and another zero could have counted. Its energy hasn't been tested against measurement."], "structure": {"cell": {"a": 5.408, "c": 24.449}, "sites": [["La", "6c", 0, 0, 0.2549], ["La", "6c", 0, 0, 0.4107], ["Ni", "6c", 0, 0, 0.1218], ["In", "3a", 0, 0, 0], ["B", "18g", 0.3302, 0, 0.5]], "relaxed_in": "r²SCAN", "starting_structure": "a calculated one, made by putting other elements into a structure from the Materials Project or the Crystallography Open Database and relaxing it with the learned potential PET-OMat"}, "values": {"unscreened_plasma_energy_of_free_electrons_eV": 2.2, "polarisation_of_plasmon_and_onset": "none, as they are those of the mean ε", "lowest_plasmon_eV": 14.08, "interband_onset_eV": null, "reflectance_percent": {"450 nm": 53, "550 nm": 54, "633 nm": 51, "650 nm": 49}, "permittivity_at_633_nm": {"ε1": 15, "ε2": 22}, "dip_in_reflectance": {"wavelength_nm": 690, "reflectance_percent": 48}, "interband_ε2": {"0.5 eV": 45, "0.75 eV": 34, "1 eV": 27, "1.25 eV": 21, "1.5 eV": 20, "2 eV": 24, "3 eV": 16, "5 eV": 8.3}, "colour_CIELAB": {"L*": 78, "a*": -2, "b*": 1, "C*": 2}, "sunlight_absorbed_by_an_opaque_piece_percent": 48, "daylight_through_a_10_nm_film_percent": 18, "width_of_hyperbolic_range_eV": 0.0, "absorption_of_a_small_sphere_in_water_um2_per_um3": {"400 to 700 nm": 12, "700 to 1350 nm": 4.7}, "mean_interband_ε2_from_800_to_2500_nm": 29}, "ground_state": {"method": "r²SCAN", "program": "dft", "energy_above_hull_meV_per_atom": 21, "magnetic_order": "none"}, "notes_on_the_results": {"notes": ["The mean ε₁ first rises through zero at 0.29 eV, but with an ε₂ of 39 that is too damped to count as a plasmon. The lowest zero that is sharp, or has little loss, is the plasmon at 14.08 eV.", "Up to 8 eV, the mean ε₂ of the transitions between bands has local peaks of 46 at 0.6 eV and 26 at 2.2 eV. It is already over 1 at 0.3 eV, the lowest energy that is looked at, so no onset is given. A clear window, in which it stays under 1 just above the plasmon, is looked for only where the plasmon lies under 5 eV.", "At 633 nm, depending on the polarisation, it reflects 53% across c and 47% along c, a contrast of 6 points.", "The absorption of a small sphere of it in water has no strong, clear peak between 0.5 and 5 eV, but rises to 59 μm² per μm³ by 5 eV. The sphere's plasmon needs ε₁ near −3.5 and a small ε₂.", "From 2.67 eV to 4.34 eV, ε₁ is negative for one polarisation and positive for another, and that is the widest of several such stretches. But to count as hyperbolic it has to be larger in size than ε₂ in both, and no such range is 0.05 eV wide. Within that stretch it comes nearest at 2.92 eV, where ε is −3.6 + 19i across c and 2.8 + 14i along c."]}, "run_times": {"this_property": ["r²SCAN single point with independent-particle optics (13 atoms, 320 k-points, 177 bands, k·p interpolation between the k-points): 1.8 min on 4 vCPUs (AMD EPYC)."]}}